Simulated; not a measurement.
{"formula": "CeMgS3", "space_group": "P2_1/m", "property": "orbital make-up of the electronic states", "method": {"name": "r²SCAN, with Löwdin's projections of the states", "program": "our DFT code", "known_error": "In our tests on 61 crystals, our DFT code and VASP agreed within 0.05 eV on a centre and 1 point on a share nine times in ten, but another choice of orbitals often changes a share by 10 to 60% of itself, and typically moves a centre by 0.1 eV, or by 0.3 for an early metal's d and 0.7 for a metal's p."}, "notes": ["Our DFT code projects the states on free atoms' orbitals, made orthogonal by Löwdin's method, and our own script averages over energy, so counts and shares are approximate.", "A shell's centre is the mean energy of the middle 80% of its filled states, over all its element's atoms, and its marks are the means around their 10% and 90% points. Its count includes its share of the bonds, so a formally empty shell has one too.", "Energies are from the valence-band top, and states are counted down to −12 eV, or −17 for Ce 5d and S 3p. A shell may have gaps between its marks, so its centre is a mean and needn't be a level. Weight in a distant band can pull a mark far out, and the centre too.", "The shares of the highest filled and the lowest empty state are means over any states that are degenerate with them. Those within 0.3 eV can differ, since a flatter band nearby can outweigh that state.", "The rest of the states lies in shells that aren't named, such as most elements' outer s, or in no orbital, as between the atoms. Most metals' empty p shells aren't projected on, so their neighbours' counts and shares take in part of that weight.", "The d shell of Ce is wide enough to take in part of the neighbours' states, so its weight in the filled states can be too high.", "These states are calculated without spin–orbit coupling, which would split Ce 4f.", "The remaining notes are on the crystal's structure and ground state.", "r²SCAN leaves the 4f electron of trivalent Ce at the Fermi level, which can make an insulator a metal. A partly filled 4f shell has several states in r²SCAN, and a calculation can end in one that is up to 0.1 eV per atom above the lowest."], "caution": "The crystal's structure or ground state is in some doubt; see the notes after the results.", "values": {"filled_shells": {"Ce 5d": {"electrons_per_atom": 2.1, "centre_eV": null, "lower_mark_eV": null, "upper_mark_eV": -1.7}, "Ce 4f": {"electrons_per_atom": 1.0, "centre_eV": -1.64, "lower_mark_eV": -3.0, "upper_mark_eV": -0.8}, "S 3p": {"electrons_per_atom": 4.8, "centre_eV": -2.62, "lower_mark_eV": -4.4, "upper_mark_eV": -1.2}}, "shares_within_0.3_eV_of_the_valence_band_top_percent": {"S 3p": 73, "Ce 4f": 22, "Ce 5d": 2, "the rest": 3}, "shares_within_0.3_eV_of_the_conduction_band_bottom_percent": {"Ce 4f": 96, "S 3p": 2, "Ce 5d": 1, "the rest": 1}, "shares_of_the_highest_filled_state_percent": {"S 3p": 80, "Ce 4f": 14, "Ce 5d": 3, "the rest": 3}, "shares_of_the_lowest_empty_state_percent": {"Ce 4f": 98, "Ce 5d": 1, "S 3p": 1, "the rest": 1}}, "structure": {"cell": {"a": 7.324, "b": 3.841, "c": 7.621, "beta": 96.2}, "sites": [["Ce", "2e", 0.1283, 0.25, 0.2709], ["Mg", "2e", 0.6376, 0.25, 0.1618], ["S", "2e", 0.1172, 0.25, 0.8801], ["S", "2e", 0.5975, 0.25, 0.8255], ["S", "2e", 0.8077, 0.25, 0.4698]], "relaxed_in": "r²SCAN", "starting_structure": "a calculated one from the Alexandria database"}, "ground_state": {"method": "r²SCAN", "program": "our DFT code", "energy_above_hull_meV_per_atom": 74, "magnetic_order": "none"}, "notes_on_the_results": {"notes": ["Part of Ce 5d lies far down, among the s bands, which pull its lower mark down to −12.3 eV, and can pull its centre too, which comes out at −4.35 eV, so neither is given as a value.", "The remaining notes are on the crystal's structure and ground state.", "In r²SCAN, a gap as narrow as this crystal's is often half the real one, or less.", "Its Ce comes out tetravalent, with no moment, which is doubtful in a compound without N, O, F or Cl: in our tests Ce was trivalent in all 30 such compounds that had a gap and a measured structure, though most of their formulas ask for that. So the real crystal, if it exists, may have moments on Ce, and then a narrower gap or none, whatever the method's usual error."]}, "run_times": {"this_property": ["Our DFT code, r²SCAN single point with density of states (10 atoms, 128 k-points, 960-point k-mesh for the density of states): 42 s on 16 vCPUs (Intel Xeon)."]}}